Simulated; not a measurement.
{"step": "RhCl* → Rh* + Cl*", "face": "Rh(111)", "about": "Part of a network of reactions for the thermal atomic layer deposition of Rh on itself. The slab was cut from the crystal at rev-vdW-DF2's lattice (a = 3.811 Å), and is 6.6 Å thick, with its lowest 50% of atoms held. In rev-vdW-DF2's tests of this slab with Cl, CO and an adatom, a finer k-mesh than the energies' moved an energy of adsorption by up to 0.01 eV (0.6%), a wider cell (where the site was the same) by 0.04 eV (2.1%), and more held layers by 0.06 eV (3.0%), where the percentages are of those energies' mean size. The clean slab has no moment in rev-vdW-DF2, but r²SCAN+rVV10 has a magnetic state that is 3 meV an atom lower, which isn't used.", "method": "Plane-wave PAW DFT in our DFT code. rev-vdW-DF2 made the structures and vibrations, from starts that learned potentials proposed, and r²SCAN+rVV10, optB88-vdW and RPBE are single points on those structures. optB88-vdW is close kin to rev-vdW-DF2, so their agreement shows little, and RPBE has no dispersion, so it binds large fragments too weakly. A star marks what is adsorbed. Each fragment is alone in its cell on a clean face, where a film that grows is crowded and rough. Energies are electronic, with no zero-point energy unless they say so. The slab is Rh64, with its lowest 32 atoms held, in a cell of 1.01 nm² by 22.5 Å, with a dipole correction. Its k-mesh is 2×2 shifted for structures and 3×3 shifted for energies, which are extrapolated from a Gaussian smearing of 0.2 eV. Each energy had a search for lower electronic states. rev-vdW-DF2's also tested for a magnet, and the other methods have spin only where it found one. Wavenumbers are with the slab held still, so by the reduced mass the stretch of a bond to one of its atoms is too low, by up to about half where that atom is much the lighter. Reactants and products are each at their lowest found, and apart, from runs that aren't among those timed here. Atoms count as bonded within 1.22 times the sum of their covalent radii plus 0.1 Å, and hollows of different stacking aren't told apart.", "search": "The learned potential PET-MAD began 18 scans and 40 guesses with the bonds half made, and refined the lowest, which it also tried at 24 other places. Another learned potential climbed from 32 copies of the lowest tops. DFT tried 3 of the lowest paths, and a lower one may exist. Moves between sites and conformers are taken to be faster than the step. One calculator jumped between all these structures, which is the likely cause of any warning on its trajectory's energy.", "known_errors": ["Against 15 barriers of small molecules on Ru, Rh, Ir and NiAl, derived from measurements (three are those of functionals that match molecular beams, one of them RPBE), the mean absolute error was 0.41 eV (46% of the mean size) in rev-vdW-DF2, 0.50 (55%) in r²SCAN+rVV10, 0.35 (39%) in optB88-vdW and 0.16 (18%) in RPBE. On average rev-vdW-DF2 put the 7 from the gas 0.56 eV (77%) too low, the 5 splittings on the surface 0.29 eV (31%) too low and the 3 recombinations 0.28 eV (22%) too high. In rev-vdW-DF2, 29 differences between them of over 0.2 eV (0.87 on average) were 58% off, and 86% had the right sign. So rev-vdW-DF2 missed our pass mark (0.2 eV and 25%, with differences under 50% off and 85% right in sign). RPBE met it. Trends between faces are barely tested. No measured case had a halogen, a precursor or a large ligand, or was on Mo or a silicide.", "In all 26 whole reactions that were checked against tabulated enthalpies (of metal halides, carbonyls and RuO₄), all four methods put the way from the gaseous precursor to the film too far uphill, by a mean 1.6 to 1.9 eV a molecule (47% to 57% of the mean size). Their spread doesn't show this error, and how it's shared among the steps is unknown.", "A random 162 steps were searched again on PET-MAD alone, about three times as hard and from another seed. In rev-vdW-DF2 its top was over 0.1 eV lower (about 14% of a typical barrier) in 24, and that much higher in 11. Only 10 of the lower ones were converged saddles that lead to the products, and those were at most 0.5 eV lower.", "As a test of the program alone, VASP made r²SCAN+rVV10 single points on the same structures for 1099 steps of smaller fragments without spin. Its barriers differed from our DFT code's by a mean 0.004 eV (0.6% of their mean size), and by at most 0.03."], "outcome": "The top is a saddle that was converged on DFT's forces, with a negative curvature along its mode. DFT relaxations from its two sides gave the structures before and after it. Those could stop at 0.05 eV/Å, so either may be a shelf and no true minimum.", "top_above_the_reactants_eV": {"rev-vdW-DF2": 0.23, "r²SCAN+rVV10": 0.24, "optB88-vdW": 0.26, "RPBE": 0.32, "range": "0.09 eV, 34% of their mean size (0.03 eV without RPBE)"}, "reaction_energy_eV": {"rev-vdW-DF2": -0.02, "r²SCAN+rVV10": -0.03, "optB88-vdW": 0.03, "RPBE": 0.07, "range": "0.10 eV, of values near zero (0.06 eV without RPBE)", "signs": "too near zero to tell"}, "rates": {"about": "By transition-state theory, at kT/h over the highest in free energy of the top and the two sides, with no tunnelling, diffusion or count of equivalent paths. Where two fragments meet, a constant is per site, and is to be multiplied by both coverages. The adsorbate's atoms vibrate harmonically on a rigid slab, with imaginary modes and those under 50 cm⁻¹ raised to that, which understates the entropy of what is loosely bound.", "°C": [200, 300, 400], "forward": {"rev-vdW-DF2_zero_point_change_to_the_top_eV": -0.01, "rev-vdW-DF2_prefactor_over_the_top_at_300_°C_per_s": "2.8e+12", "log10_rate_constant_per_s": {"rev-vdW-DF2": [10.1, 10.5, 10.8], "r²SCAN+rVV10": [10.0, 10.4, 10.8], "optB88-vdW": [9.7, 10.2, 10.6], "RPBE": [9.2, 9.7, 10.2], "range": [0.9, 0.8, 0.6], "range_without_RPBE": [0.4, 0.3, 0.2]}}, "backward": {"rev-vdW-DF2_zero_point_change_to_the_top_eV": -0.01, "rev-vdW-DF2_prefactor_over_the_top_at_300_°C_per_s": "4.9e+12", "log10_rate_constant_per_s": {"rev-vdW-DF2": [10.2, 10.6, 11.0], "r²SCAN+rVV10": [9.9, 10.4, 10.8], "optB88-vdW": [10.3, 10.8, 11.1], "RPBE": [10.2, 10.7, 11.0], "range": [0.4, 0.4, 0.3], "range_without_RPBE": [0.4, 0.4, 0.3]}}}, "in_rev-vdW-DF2": {"apart": {"RhCl*": "Rh to 3 Rh; Cl to 1 Rh", "Rh*": "Rh to 3 Rh", "Cl*": "Cl to 3 Rh"}, "along_the_path": {"before": {"eV_against_the_top_on_the_structures_mesh": -0.06, "parting_Rh1–Cl2_Å": 2.38, "bonded": "Rh to 3 Rh; Cl to 2 Rh"}, "top": {"eV_against_the_top_on_the_structures_mesh": 0.0, "parting_Rh1–Cl2_Å": 2.86, "bonded": "Rh to 3 Rh; Cl to 3 Rh"}, "after": {"eV_against_the_top_on_the_structures_mesh": -0.25, "parting_Rh1–Cl2_Å": 4.2, "bonded": "Rh to 3 Rh; Cl to 3 Rh"}}, "at_the_top": {"bonds_to_the_slab_Å": {"Rh1–Rh(s)": [2.43, 2.45, 2.67], "Cl2–Rh(s)": [2.42, 2.45, 2.59]}, "bader_charge_e": -0.31, "bader_charges_e": {"Rh1": 0.08, "Cl2": -0.39}, "work_function_eV": {"clean": 5.43, "with_it": 5.0}, "d_band_centre_of_the_bonded_atoms_when_clean_eV": -1.77, "largest_move_of_a_slab_atom_Å": 0.1, "wavenumbers_cm-1": "40i 65 100 123 185 209", "structure_Å": "Rh1 0.00 0.00 1.96; Cl2 -1.32 -2.54 1.94; Rh(s) 0.08 -1.90 0.07; Rh(s) -1.40 0.44 0.02; Rh(s) 1.45 0.41 0.02; Rh(s) -1.33 -4.29 0.03; Rh(s) -2.74 -1.91 0.04"}}, "run_times": ["a search for a fragment's poses with the learned potential PET-MAD (66 atoms): 78 s on 16 vCPUs (AMD EPYC).", "a search for a step's saddles with the learned potential PET-MAD (66 atoms): 357 s on 16 vCPUs (AMD EPYC).", "rev-vdW-DF2 search for a saddle and its ends in our DFT code, with the learned potential PET-MAD choosing the steps, 2 runs (66 atoms): 386 to 802 s each on 16 vCPUs (AMD EPYC).", "rev-vdW-DF2 relaxation of a slab in our DFT code (64 atoms): 27 s on 16 vCPUs (AMD EPYC).", "rev-vdW-DF2 single point on a slab in our DFT code, with a search for lower electronic states, 3 runs (64 to 66 atoms): 21 to 355 s each on 16 vCPUs (AMD EPYC).", "r²SCAN+rVV10 single point on a slab in our DFT code, with a search for lower electronic states, 2 runs (64 to 66 atoms): 103 to 143 s each on 16 vCPUs (AMD EPYC).", "optB88-vdW single point on a slab in our DFT code, with a search for lower electronic states, 2 runs (64 to 66 atoms): 43 to 48 s each on 16 vCPUs (AMD EPYC).", "RPBE single point on a slab in our DFT code, with a search for lower electronic states, 2 runs (64 to 66 atoms): 26 to 44 s each on 16 vCPUs (AMD EPYC).", "searches for saddles and their ends with a learned potential, and not DFT (66 atoms): 4 s on one shared H100.", "rev-vdW-DF2 force constants of an adsorbate by finite differences in our DFT code (66 atoms): 230 s on 16 vCPUs (AMD EPYC)."]}